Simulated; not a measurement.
{"formula": "Y3Pt4Al4", "space_group": "Immm", "property": "relaxed structure and formation energy", "method": {"name": "r²SCAN", "program": "our DFT code", "known_error": "On alloys and other crystals with few anions or none in our tests, it missed measured formation enthalpies by 0.05 eV per atom and volumes by 1.5% on average. Its competing phases and elements may have used any of our builds. Put on one zero, their energies agreed within 0.13 meV per atom in nine of ten, but about one magnetic run in fifty ended in another state."}, "notes": ["A learned potential took the relaxation's first steps, and DFT finished it. No distortion of lower symmetry was looked for, except any that an order of spins or orbitals brings, so the crystal may be unstable against one.", "The values with spin–orbit coupling rest on a further run, with no atom moved. All the others leave it out. In our tests on six compounds, our DFT code and VASP differed by 0.01 eV per atom on average in the coupling's effect on the formation energy.", "The hull is built from a list of measured and predicted phases of these elements, in the same method. Most of those were relaxed by a learned potential and then loosely by DFT, which in a few left the potential's cell as it was.", "In our tests the cohesive energies of 22 transition metals missed by 0.4 eV per atom on average, and a compound carries its elements' errors in proportion.", "The states at the Fermi level are averaged over about 0.1 eV.", "A label such as Y1 counts that element's sites, in the structure's order.", "The formation energy is relative to hcp Y (ferromagnetic in r²SCAN, unlike the real metal; the moments lower that metal by about 40 meV per Y atom), fcc Pt and fcc Al.", "Our list of phases has no other structure of this formula, so none was compared."], "values": {"formation_energy_eV_per_atom": -1.217, "energy_above_hull_meV_per_atom": 14, "cohesive_energy_eV_per_atom": 5.71, "band_gap_eV": 0.0, "states_at_fermi_level_per_eV_per_atom": 0.59, "unenhanced_sommerfeld_coefficient_mJ_per_K2_per_mol_of_atoms": 1.39, "density_g_per_cm3": 9.21, "volume_Å3_per_atom": 18.93, "magnetic_order": "none", "formation_energy_with_spin_orbit_eV_per_atom": -1.205, "band_gap_with_spin_orbit_eV": 0.0, "states_at_fermi_level_with_spin_orbit_per_eV_per_atom": 0.58, "dimensions_of_bonding": 3, "is_polar": false, "nearest_neighbours_Å": {"Pt–Al": 2.56, "Y–Pt": 2.95}, "neighbours": {"Y1": "6 Pt (4 at 2.95 and 2 at 3.06 Å) [octahedron]", "Y2": "6 Pt (4 at 3.04 and 2 at 3.09 Å), 6 Al (4 at 3.10 and 2 at 3.19 Å) and 1 Y at 3.37 Å", "Pt1": "2 Al at 2.61 Å (149° apart), 1 Pt at 2.94 Å and 6 Y (2 at 2.95 and 4 at 3.04 Å)", "Pt2": "6 Al (4 at 2.56 and 2 at 2.63 Å) and 3 Y (1 at 3.06 and 2 at 3.09 Å)", "Al": "4 Pt (2 at 2.56, 1 at 2.61 and 1 at 2.63 Å), 3 Al (1 at 2.83 and 2 at 2.99 Å) and 3 Y (2 at 3.10 and 1 at 3.19 Å)"}, "lowest_mixture_of_other_formulas": [{"formula": "YPtAl", "space_group": "Pnma", "share_of_atoms": 0.477, "formation_energy_eV_per_atom": -1.241, "structure_is_from": "the Materials Project"}, {"formula": "Y3Pt5Al6", "space_group": "Immm", "share_of_atoms": 0.318, "formation_energy_eV_per_atom": -1.199, "structure_is_from": "our own calculations"}, {"formula": "Y2Pt4Al3", "space_group": "Cmce", "share_of_atoms": 0.204, "formation_energy_eV_per_atom": -1.257, "structure_is_from": "Alexandria"}], "energy_above_that_mixture_meV_per_atom": 14}, "structure": {"cell": {"a": 4.118, "b": 7.168, "c": 14.11}, "sites": [["Y", "2a", 0, 0, 0], ["Y", "4j", 0.5, 0, 0.3805], ["Pt", "4h", 0, 0.205, 0.5], ["Pt", "4i", 0, 0, 0.217], ["Al", "8l", 0, 0.3025, 0.3221]], "relaxed_in": "r²SCAN", "before_relaxation": {"source": "a guess, made by putting other elements into a known structure and scaling its cell", "space_group": "Immm", "cell": {"a": 4.147, "b": 7.22, "c": 14.394}, "sites": [["Y", "2a", 0, 0, 0], ["Y", "4j", 0.5, 0, 0.3761], ["Pt", "4h", 0, 0.1999, 0.5], ["Pt", "4i", 0, 0, 0.2154], ["Al", "8l", 0, 0.2996, 0.3271]]}}, "notes_on_the_results": {"notes": ["No lower state came from starting with parallel or opposed spins."]}, "run_times": {"relaxation_and_ground_state": ["The learned potential PET-MAD, first guess at the structure, which DFT may not use (11 atoms): 13 s on 4 vCPUs (AMD EPYC).", "Our DFT code, r²SCAN single point, 9 runs (11 atoms): from 8 s (240 k-points, light settings) to 26 s (160 k-points, spin-polarised, light settings) on 4 vCPUs (AMD EPYC), summing to 2.4 min.", "Our DFT code, r²SCAN single point, 3 runs (22 atoms, spin-polarised, light settings): from 17 s to 19 s (both of those: 120 k-points) on 16 vCPUs (AMD EPYC), summing to 53 s.", "Our DFT code, r²SCAN relaxation (11 atoms, 192 k-points, 5 steps): 9 s on 16 vCPUs (AMD EPYC).", "Our DFT code, r²SCAN single point with band energies (11 atoms, 240 k-points, bands at 171 k-points): 11 s on 16 vCPUs (AMD EPYC).", "Our DFT code, r²SCAN single point with density of states (11 atoms, 80 k-points, 640-point k-mesh for the density of states): 9 s on 16 vCPUs (AMD EPYC).", "Our DFT code, r²SCAN+SOC single point with density of states (11 atoms, 80 k-points, 640-point k-mesh for the density of states): 22 s on 16 vCPUs (AMD EPYC).", "Together these used 38 vCPU-minutes."]}}